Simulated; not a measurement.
{"formula": "ZnSnF6", "space_group": "R-3", "property": "point defect", "of": {"defect": "interstitial H"}, "method": {"name": "HSE06 supercell at one k-point, with the atoms held where r²SCAN left them after a search in PBEsol, and corrected for its size", "program": "VASP 6.6.1, with our DFT code for the band gap and the permittivities, and pydefect 0.10.1 for the correction", "known_error": "This sort of defect wasn't checked systematically, but donors' levels deeper than 0.1 eV were 0.3 eV from measured ones on average, and anion vacancies' 0.5 eV."}, "notes": ["Charges from +1 to −1 were calculated, in a supercell of 64 atoms whose images lie 10.3 Å apart. There, at one mean-value k-point, away from Γ, VASP relaxed eleven defect structures with PBEsol, and then, with r²SCAN, the best at each charge that the defect held. A relaxation stops, often at its first step in the second functional, once it is predicted to gain under 4 meV more in the first or 8 meV in the second, and that gain is counted. One that runs out of steps may have up to 50 meV left. The size correction (after Kumagai and Oba) uses a static permittivity of 5.7 to 6.4 by axis.", "VASP then ran HSE06 on three of the defect's structures and on the perfect cell, with the atoms held. Those are the states that were stable in r²SCAN or might become so, and the hybrid hasn't tested any other charge. The valence-band top is the perfect cell's highest level, moved by r²SCAN's step from its k-point to the true top, and the gap of 6.4 eV is HSE06's by our DFT code. These values leave out spin–orbit coupling, which hardly changes the ground state's gap.", "Only its likeliest places were calculated, so a lower one may have been missed. Only the nearest neighbours are listed, so longer bonds may be left out.", "The remaining notes are on the crystal's structure and ground state.", "The gap of a halide in r²SCAN is typically 25 to 35% too narrow, by our tests."], "caution": "Some of these results are doubtful; see the notes after them.", "structure": {"cell": {"a": 5.137, "c": 13.936}, "sites": [["Zn", "3a", 0, 0, 0], ["Sn", "3b", 0, 0, 0.5], ["F", "18f", 0.0037, 0.373, 0.2488]], "relaxed_in": "r²SCAN", "starting_structure": "a calculated one from the Materials Project"}, "values": {"host_band_gap_eV": 6.36, "stable_charges": null, "transition_levels": [{"charges": "+1/-1", "above_valence_band_eV": null, "below_conduction_band_eV": null}]}, "ground_state": {"method": "r²SCAN", "program": "our DFT code", "energy_above_hull_meV_per_atom": 0, "magnetic_order": "none"}, "notes_on_the_results": {"notes": ["As the Fermi level rises through the gap, the defect's charge seems to go from +1 to −1. (+1/−1) isn't settled: at a charge of 0, the study in r²SCAN, with self-interaction taken out, traps its electron, and the hybrid binds it less than that study does, and by under 0.6 eV if at all, on a structure from that study. Whatever that state's energy, the charges +1 and −1 cross 5.66 eV above the valence-band top and 0.70 eV below the conduction-band bottom, so the donor level is at least that deep. The charge of −1 may not be stable at all, since the state at a charge of 0 may lie lower.", "Counting from the valence-band top, the study from r²SCAN's energies, in the same gap, has (+1/0) at 4.72 eV; (0/−1) unsettled at 6.35 eV. That study's energy at a charge of 0 isn't plain r²SCAN's, whose self-interaction tends to spread a carrier. The trapped electron's energy is taken from its orbital, as calculated in the same structure without that carrier. Not all of that study's levels are settled.", "At a charge of +1, it has 2 F at 1.12 to 1.21 Å. At a charge of −1, it has 1 Sn at 1.70 Å.", "With self-interaction taken out, the study in r²SCAN traps an electron 1.64 eV from the conduction-band bottom, at a charge of 0. Methods can differ by half an eV or more on such a carrier, even on one structure.", "These further numbers aren't settled. A state at a charge of 0 isn't counted, since a carrier is bound less than in r²SCAN with its self-interaction taken out. If it is counted, then by HSE06's own states, at +1, 0 and −1, the metastable (+1/0) lies 0.57 eV below the conduction-band bottom.", "HSE06 often makes so wide a gap too narrow, by a few tenths of an eV or, in the widest, by over 2 eV, so levels may lie further from one edge or both than is given, and one just inside the true gap may be missed."]}, "run_times": {"this_property": ["Our DFT code, r²SCAN single point (8 atoms, 98 k-points): 6 s on 4 vCPUs (AMD EPYC).", "Our DFT code, HSE06 single point (8 atoms, 4×4×4 k-mesh): 11 s on 16 vCPUs (AMD EPYC).", "Our DFT code, r²SCAN single point with band energies (8 atoms, 6×6×6 k-mesh, bands at 4 k-points): 7 s on 4 vCPUs (AMD EPYC).", "Our DFT code, r²SCAN DFPT Γ-point phonons, permittivity and Born charges with their ground state (8 atoms, 98 k-points, further k-points of its own for the field's response): 11 s on 16 vCPUs (AMD EPYC).", "pydefect, finite-size charge corrections, 18 runs: 2 to 3 s each on 4 vCPUs, summing to 38 s.", "Its runs, timed or not, include those on the perfect crystal, and the semilocal search for the defect's structures."]}}